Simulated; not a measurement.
{"series": "Core levels of the products of the adsorption of compounds of Ga on bare W(110)", "what_changes": "the ligands", "about": "These values are gathered from the members' own records, and the series may have further members that aren't given here. A pair of members is compared in the methods that have both. The methods disagree on it if two put it in opposite orders, each by more than any stated margin, and it's otherwise too close to tell if one is within that margin. Signs are counted likewise. A percentage is null where the mean size is within the margin. Agreement between methods doesn't show that they're right.", "quantities": [{"quantity": "Ga 2p3/2 binding energy from the Fermi level, in eV", "methods_and_checks": ["Plane-wave PAW DFT in VASP 6.6.1, as the difference of total energies with and without a core hole, corrected on a surface for the hole's periodic images. Each functional takes the same structure, which r²SCAN+rVV10 in our DFT code relaxed, mostly from a learned potential's proposal. Each element's binding energies are tied to one measured line, so the functionals' agreement on their size shows little, and it's their changes between members that test them. The runs have a frozen core, and on our test molecules r²SCAN's 2p shifts of Al, Si, P and S were on average 6 to 7% larger than all-electron PySCF's, by up to 0.6 eV, and some metals' were off by as large a share or more. A small shift whose initial- and final-state parts nearly cancel can be off by a larger one. A member with unlike atoms of an element gives the sort that its note names. Unless the quantity names an element, that atom can be of another element from one member to the next, as the one that binds comes first. Outside metals each face has its own zero, its vacuum level, so a change of binding energy between faces includes that of their potentials, and spectra wouldn't show it as it stands. Members can differ in their site and coverage, and their own records have the known errors."], "members": [{"member": "GaMe3", "note": "2p3/2 of Ga in CH3Ga, bonded to C, and to 4 W of the surface; its sort is unchecked against measurements", "r²SCAN": 1115.75, "RPBE": 1115.81, "PBEsol": 1115.82}, {"member": "GaEt3", "note": "2p3/2 of Ga in C4H10Ga, bonded to 2 C, and to 4 W of the surface; its sort is unchecked against measurements", "r²SCAN": 1116.07, "RPBE": 1116.08, "PBEsol": 1116.06}], "agreement": {"margin": 0.1, "all methods": {"on_each_member's_sign": {"agree": 2, "disagree": 0}, "on_each_pair's_order": {"agree": 1, "disagree": 0}}, "RPBE against r²SCAN": {"on_each_member's_sign": {"agree": 2, "disagree": 0}, "on_each_pair's_order": {"agree": 1, "disagree": 0}, "mean_difference": 0.035, "mean_absolute_difference_as_percent_of_the_mean_size": 0.0, "mean_absolute_difference_in_changes_between_members_as_percent_of_their_mean_size": 15.6}, "PBEsol against r²SCAN": {"on_each_member's_sign": {"agree": 2, "disagree": 0}, "on_each_pair's_order": {"agree": 1, "disagree": 0}, "mean_difference": 0.03, "mean_absolute_difference_as_percent_of_the_mean_size": 0.0, "mean_absolute_difference_in_changes_between_members_as_percent_of_their_mean_size": 25.0}}}, {"quantity": "shift of the named atom's line from the free molecule's, in eV", "methods_and_checks": ["Plane-wave PAW DFT in VASP 6.6.1, as the difference of total energies with and without a core hole, corrected on a surface for the hole's periodic images. Each functional takes the same structure, which r²SCAN+rVV10 in our DFT code relaxed, mostly from a learned potential's proposal. Each element's binding energies are tied to one measured line, so the functionals' agreement on their size shows little, and it's their changes between members that test them. The runs have a frozen core, and on our test molecules r²SCAN's 2p shifts of Al, Si, P and S were on average 6 to 7% larger than all-electron PySCF's, by up to 0.6 eV, and some metals' were off by as large a share or more. A small shift whose initial- and final-state parts nearly cancel can be off by a larger one. A member with unlike atoms of an element gives the sort that its note names. Unless the quantity names an element, that atom can be of another element from one member to the next, as the one that binds comes first. Outside metals each face has its own zero, its vacuum level, so a change of binding energy between faces includes that of their potentials, and spectra wouldn't show it as it stands. Members can differ in their site and coverage, and their own records have the known errors."], "members": [{"member": "GaMe3", "note": "2p3/2 of Ga in CH3Ga, bonded to C, and to 4 W of the surface; counted from free GaMe3's Ga bonded to 3 C; its sort is unchecked against measurements", "r²SCAN": -2.49, "RPBE": -2.52, "PBEsol": -2.34}, {"member": "GaEt3", "note": "2p3/2 of Ga in C4H10Ga, bonded to 2 C, and to 4 W of the surface; counted from free GaEt3's Ga bonded to 3 C; its sort is unchecked against measurements", "r²SCAN": -1.78, "RPBE": -1.84, "PBEsol": -1.68}], "agreement": {"margin": 0.1, "all methods": {"on_each_member's_sign": {"agree": 2, "disagree": 0}, "on_each_pair's_order": {"agree": 1, "disagree": 0}}, "RPBE against r²SCAN": {"on_each_member's_sign": {"agree": 2, "disagree": 0}, "on_each_pair's_order": {"agree": 1, "disagree": 0}, "mean_difference": -0.045, "mean_absolute_difference_as_percent_of_the_mean_size": 2.1, "mean_absolute_difference_in_changes_between_members_as_percent_of_their_mean_size": 4.2}, "PBEsol against r²SCAN": {"on_each_member's_sign": {"agree": 2, "disagree": 0}, "on_each_pair's_order": {"agree": 1, "disagree": 0}, "mean_difference": 0.125, "mean_absolute_difference_as_percent_of_the_mean_size": 5.9, "mean_absolute_difference_in_changes_between_members_as_percent_of_their_mean_size": 7.0}}}, {"quantity": "C 1s binding energy from the Fermi level, in eV", "methods_and_checks": ["Plane-wave PAW DFT in VASP 6.6.1, as the difference of total energies with and without a core hole, corrected on a surface for the hole's periodic images. Each functional takes the same structure, which r²SCAN+rVV10 in our DFT code relaxed, mostly from a learned potential's proposal. Each element's binding energies are tied to one measured line, so the functionals' agreement on their size shows little, and it's their changes between members that test them. The runs have a frozen core, and on our test molecules r²SCAN's 2p shifts of Al, Si, P and S were on average 6 to 7% larger than all-electron PySCF's, by up to 0.6 eV, and some metals' were off by as large a share or more. A small shift whose initial- and final-state parts nearly cancel can be off by a larger one. A member with unlike atoms of an element gives the sort that its note names. Unless the quantity names an element, that atom can be of another element from one member to the next, as the one that binds comes first. Outside metals each face has its own zero, its vacuum level, so a change of binding energy between faces includes that of their potentials, and spectra wouldn't show it as it stands. Members can differ in their site and coverage, and their own records have the known errors."], "members": [{"member": "GaMe3", "note": "1s of C in CH3, bonded to 3 H, and to 3 W of the surface; its sort is unchecked against measurements", "r²SCAN": 284.37, "RPBE": 284.43, "PBEsol": 284.49}, {"member": "GaEt3", "note": "1s of C in C2H5, bonded to 2 H and C, and to 3 W of the surface; its sort is unchecked against measurements", "r²SCAN": 284.99, "RPBE": 285.03, "PBEsol": 285.11}], "agreement": {"margin": 0.1, "all methods": {"on_each_member's_sign": {"agree": 2, "disagree": 0}, "on_each_pair's_order": {"agree": 1, "disagree": 0}}, "RPBE against r²SCAN": {"on_each_member's_sign": {"agree": 2, "disagree": 0}, "on_each_pair's_order": {"agree": 1, "disagree": 0}, "mean_difference": 0.05, "mean_absolute_difference_as_percent_of_the_mean_size": 0.0, "mean_absolute_difference_in_changes_between_members_as_percent_of_their_mean_size": 3.2}, "PBEsol against r²SCAN": {"on_each_member's_sign": {"agree": 2, "disagree": 0}, "on_each_pair's_order": {"agree": 1, "disagree": 0}, "mean_difference": 0.12, "mean_absolute_difference_as_percent_of_the_mean_size": 0.0, "mean_absolute_difference_in_changes_between_members_as_percent_of_their_mean_size": 0.0}}}, {"quantity": "shift from the substrate's own line, of a surface atom that the species has changed, in eV", "methods_and_checks": ["Plane-wave PAW DFT in VASP 6.6.1, as the difference of total energies with and without a core hole, corrected on a surface for the hole's periodic images. Each functional takes the same structure, which r²SCAN+rVV10 in our DFT code relaxed, mostly from a learned potential's proposal. Each element's binding energies are tied to one measured line, so the functionals' agreement on their size shows little, and it's their changes between members that test them. The runs have a frozen core, and on our test molecules r²SCAN's 2p shifts of Al, Si, P and S were on average 6 to 7% larger than all-electron PySCF's, by up to 0.6 eV, and some metals' were off by as large a share or more. A small shift whose initial- and final-state parts nearly cancel can be off by a larger one. A member with unlike atoms of an element gives the sort that its note names. Unless the quantity names an element, that atom can be of another element from one member to the next, as the one that binds comes first. Outside metals each face has its own zero, its vacuum level, so a change of binding energy between faces includes that of their potentials, and spectra wouldn't show it as it stands. Members can differ in their site and coverage, and their own records have the known errors."], "members": [{"member": "GaMe3", "note": "4f7/2 of surface W bonded to 10 W, and to C of the species; its sort is unchecked against measurements", "r²SCAN": -0.19, "RPBE": -0.18, "PBEsol": -0.17}, {"member": "GaEt3", "note": "4f7/2 of surface W bonded to H and 10 W, and to C and Ga of the species; its sort is unchecked against measurements", "r²SCAN": -0.11, "RPBE": -0.11, "PBEsol": -0.1}], "agreement": {"margin": 0.1, "all methods": {"on_each_member's_sign": {"agree": 1, "disagree": 0, "too_close_to_tell": 1}, "on_each_pair's_order": {"agree": 0, "disagree": 0, "too_close_to_tell": 1}}, "RPBE against r²SCAN": {"on_each_member's_sign": {"agree": 2, "disagree": 0}, "on_each_pair's_order": {"agree": 0, "disagree": 0, "too_close_to_tell": 1}, "mean_difference": 0.005, "mean_absolute_difference_as_percent_of_the_mean_size": 3.3, "mean_absolute_difference_in_changes_between_members_as_percent_of_their_mean_size": null}, "PBEsol against r²SCAN": {"on_each_member's_sign": {"agree": 1, "disagree": 0, "too_close_to_tell": 1}, "on_each_pair's_order": {"agree": 0, "disagree": 0, "too_close_to_tell": 1}, "mean_difference": 0.015, "mean_absolute_difference_as_percent_of_the_mean_size": 10.0, "mean_absolute_difference_in_changes_between_members_as_percent_of_their_mean_size": null}}}]}